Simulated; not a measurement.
{"formula": "Ti2IrPt", "space_group": "P4/mmm", "property": "Mössbauer parameters", "of": {"nucleus": "193Ir"}, "method": {"name": "r²SCAN", "program": "dft", "known_error": "These runs use the DFT code's usual PAW data, as the ground state did."}, "notes": ["The hyperfine field rests on the calculated magnetic order, leaves out its orbital and dipolar parts, which can be as large, and isn't given as a value. It has hardly been tested at this nucleus, and may be several times off.", "Spin–orbit coupling is left out, which can move the gradients at and beside Ir and Pt. In our tests it moved some heavy elements' by next to nothing, and Bi's in Bi₂Se₃ by over half.", "The gradients are those of the magnetic state, whose order, uneven filling of the orbitals or slight distortion can give a site a gradient or an asymmetry that the structure's symmetry forbids.", "The remaining notes are on the crystal's structure and ground state.", "r²SCAN can give a metal moments that are too large, or that the real one lacks, and can choose the wrong order."], "structure": {"cell": {"a": 4.049, "c": 3.688}, "sites": [["Ti", "2e", 0, 0.5, 0.5], ["Ir", "1a", 0, 0, 0], ["Pt", "1c", 0.5, 0.5, 0]], "relaxed_in": "r²SCAN", "starting_structure": "a calculated one from the Alexandria database"}, "values": {"sites": {"Ir": {"isomer_shift_mm_per_s": 1.15, "quadrupole_splitting_mm_per_s": 0.69, "Vzz_1e21_V_per_m2": 4.44, "asymmetry": 0, "Vzz_axis": "along c", "contact_hyperfine_field_T": null}}}, "ground_state": {"method": "r²SCAN", "program": "dft", "energy_above_hull_meV_per_atom": 34, "magnetic_order": "antiferromagnetic"}, "notes_on_the_results": {"notes": ["The parameters are for atoms at rest. Velocities are for the γ ray of 73 keV. The splitting has the sign of eQVzz, for the ground level's tabulated quadrupole moment Q of +751 mb (Stone, IAEA, INDC(NDS)-0833, 2021).", "At Ir the calculation gives a contact hyperfine field of zero.", "By Löwdin's projections in the DFT code, Ir's d orbitals hold 8.03 electrons, and dxy + dx²−y² − (dxz + dyz)/2 − dz² is −0.06, with z along the axis of Vzz. These counts move charge from anions to cations, so they compare only between sites with like neighbours, and to about 0.03 electron. A positive imbalance makes Vzz more positive, but uneven p orbitals, which aren't counted, often outweigh it.", "The isomer shift is against Ir metal, from the density at the nucleus by a straight line that is fitted to the measured shifts of 7 sites. So few sites make the known error itself unsure, and five of them are complex ions, which we calculated in salts of our own choice."]}, "run_times": {"this_property": ["r²SCAN single point with electric field gradients (8 atoms, 3,136 k-points, spin-polarised): 73 s on 16 vCPUs (Intel Xeon).", "r²SCAN single point with electric field gradients on a coarser k-mesh as a check (8 atoms, 1,452 k-points, spin-polarised): 88 s on 4 vCPUs (Intel Xeon).", "r²SCAN single point (8 atoms, 1,728 k-points, spin-polarised): 22 s on 16 vCPUs (AMD EPYC).", "Together these used 31 vCPU-minutes."]}}